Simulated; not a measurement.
{"formula": "Ca2Sn3O8", "space_group": "P6_3mc", "property": "Bader charges", "method": {"name": "r²SCAN, with Bader's analysis of the density", "program": "our DFT code", "known_error": "In our tests on over 100 crystals, our DFT code's and VASP's mean charges of an element differed by 0.01 e in the median, and by about 0.3 e at most, in perchlorates, where our DFT code's match a calculation with all the electrons."}, "notes": ["Sites are numbered by element in the order of the structure's list, and are given only where an element's atoms differ by 0.05 e or more.", "A Bader charge is not an oxidation state: in a salt it's usually smaller, and in an alloy it also counts how the atoms share the space.", "Our own script averages the atoms' charges, and gives any maximum of the density on a bond between two like atoms of a non-metal or metalloid to those atoms.", "The values leave out spin–orbit coupling.", "The remaining notes are on the crystal's structure and ground state.", "The gap in r²SCAN is typically 20 to 30% too narrow, by our tests."], "caution": "The crystal's structure or ground state is in some doubt; see the notes after the results.", "structure": {"cell": {"a": 6.391, "c": 10.432}, "sites": [["Ca", "2b", "1/3", "2/3", 0], ["Ca", "2b", "1/3", "2/3", 0.3845], ["Sn", "6c", 0.1643, 0.8357, 0.6693], ["O", "2a", 0, 0, 0.065], ["O", "2b", "1/3", "2/3", 0.7772], ["O", "6c", 0.161, 0.839, 0.2626], ["O", "6c", 0.4765, 0.5235, 0.5597]], "relaxed_in": "r²SCAN", "starting_structure": "a calculated one from the Alexandria database"}, "values": {"mean_charges_e": {"Ca": 1.61, "Sn": 2.51, "O": -1.35}, "charges_of_unlike_sites_e": {"O1": -1.31, "O2": -1.36, "O3": -1.33, "O4": -1.37}, "mean_basin_volumes_Å3": {"Ca": 12.8, "Sn": 10.5, "O": 15.9}}, "ground_state": {"method": "r²SCAN", "program": "our DFT code", "energy_above_hull_meV_per_atom": 81, "magnetic_order": "none"}, "notes_on_the_results": {"notes": ["The remaining notes are on the crystal's structure and ground state.", "Another structure of this formula, one from the Materials Project in space group C2/m, lies 65 meV per atom below the crystal."]}, "run_times": {"this_property": ["Our DFT code, r²SCAN single point with Bader charges (26 atoms, 144 k-points): 41 s on 4 vCPUs (AMD EPYC)."]}}